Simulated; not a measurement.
{"formula": "HgCdSe2", "space_group": "P3m1", "property": "electronic permittivity and Born charges", "method": {"name": "HSE06 perturbation theory, with the ions held, on the structure from r²SCAN+rVV10", "program": "dft", "known_error": "In our tests of HSE06 on 19 crystals without moments, the electronic permittivity was typically 2% from the measured one, and at worst 35% too low."}, "notes": ["The indices and the reflectance, at normal incidence, hold well below the gap and above the vibrations, and the polarisability is by Clausius and Mossotti's relation. A single permittivity is a mean over directions, and the single index and the reflectance follow from the mean electronic permittivity. The principal indices are listed lowest first, and the birefringence is their spread.", "Tensors have x along a and y in the plane of a and b, and a Born tensor is that of the atom at its site's listed position, with a row for each direction of the field. An element's sites are numbered in the structure's order.", "The structure's stability wasn't tested in HSE06."], "caution": "Some of these results are doubtful; see the notes after them.", "values": {"electronic_permittivity": 7.92, "refractive_index": 2.81, "principal_refractive_indices": [2.779, 2.832, 2.832], "birefringence": 0.054, "reflectance_below_the_gap": 0.226, "electronic_polarisability_Å3_per_formula_unit": 19.1, "electronic_permittivity_tensor": [[8.02, 0, 0], [0, 8.02, 0], [0, 0, 7.72]], "born_charges_e": [{"site": "Hg", "mean": 2.78, "tensor": [[2.86, 0, 0], [0, 2.86, 0], [0, 0, 2.63]]}, {"site": "Cd", "mean": 2.26, "tensor": [[2.14, 0, 0], [0, 2.14, 0], [0, 0, 2.5]]}, {"site": "Se1", "mean": -2.34, "tensor": [[-2.21, 0, 0], [0, -2.21, 0], [0, 0, -2.58]]}, {"site": "Se2", "mean": -2.71, "tensor": [[-2.78, 0, 0], [0, -2.78, 0], [0, 0, -2.55]]}]}, "structure": {"cell": {"a": 4.332, "c": 7.069}, "sites": [["Hg", "1a", 0, 0, 0], ["Cd", "1b", "1/3", "2/3", 0.4972], ["Se", "1a", 0, 0, 0.3769], ["Se", "1b", "1/3", "2/3", 0.8725]], "relaxed_in": "r²SCAN+rVV10", "starting_structure": "a calculated one from the Open Quantum Materials Database"}, "ground_state": {"method": "r²SCAN+rVV10", "program": "dft", "energy_above_hull_meV_per_atom": 18, "magnetic_order": "none"}, "notes_on_the_results": {"notes": ["Where the gap without exact exchange is narrow or closed, as it is here, HSE06's electronic permittivity can be far off.", "Spin–orbit coupling closes the gap in r²SCAN+rVV10, so these values, which leave it out, may be far off.", "The remaining notes are on the crystal's structure and ground state.", "In r²SCAN+rVV10, a gap as narrow as this crystal's is often half the real one, or less."]}, "run_times": {"this_property": ["HSE06 single point (4 atoms, 75 k-points): 14 s on 16 vCPUs (AMD EPYC).", "HSE06 DFPT permittivity and Born charges with their ground state (4 atoms, 75 k-points, 1,568-point non-uniform k-mesh for the field's response in a reduced basis, 18-point k-mesh for the exact exchange in that response): 6.6 min on 32 vCPUs (AMD EPYC).", "Together these used 3.6 vCPU-hours."]}}